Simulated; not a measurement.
{"formula": "Li2ZrGeS4", "space_group": "P2/m", "property": "Bader charges", "method": {"name": "r²SCAN, with Bader's analysis of the density", "program": "our DFT code", "known_error": "In our tests on over 100 crystals, our DFT code's and VASP's mean charges of an element differed by 0.01 e in the median, and by about 0.3 e at most, in perchlorates, where our DFT code's match a calculation with all the electrons."}, "notes": ["Sites are numbered by element in the order of the structure's list, and are given only where an element's atoms differ by 0.05 e or more.", "A Bader charge is not an oxidation state: in a salt it's usually smaller, and in an alloy it also counts how the atoms share the space.", "Our own script averages the atoms' charges, and gives any maximum of the density on a bond between two like atoms of a non-metal or metalloid to those atoms."], "caution": "The crystal's structure or ground state is in some doubt; see the notes after the results.", "structure": {"cell": {"a": 6.373, "b": 3.736, "c": 6.581, "beta": 109.19}, "sites": [["Li", "1a", 0, 0, 0], ["Li", "1f", 0, 0.5, 0.5], ["Zr", "1e", 0.5, 0.5, 0], ["Ge", "1g", 0.5, 0, 0.5], ["S", "2m", 0.2606, 0, 0.7589], ["S", "2n", 0.2591, 0.5, 0.2415]], "relaxed_in": "r²SCAN", "starting_structure": "a calculated one from the Alexandria database"}, "values": {"mean_charges_e": {"Li": 0.91, "Zr": 2.16, "Ge": 0.97, "S": -1.24}, "charges_of_unlike_sites_e": {"S1": -1.27, "S2": -1.2}, "mean_basin_volumes_Å3": {"Li": 3.8, "Zr": 12.6, "Ge": 15.2, "S": 28.1}}, "ground_state": {"method": "r²SCAN", "program": "our DFT code", "energy_above_hull_meV_per_atom": 60, "magnetic_order": "none"}, "notes_on_the_results": {"notes": ["The remaining notes are on the crystal's structure and ground state.", "In r²SCAN, a gap as narrow as this crystal's is often half the real one, or less."]}, "run_times": {"this_property": ["Our DFT code, r²SCAN single point with Bader charges (8 atoms, 250 k-points): 24 s on 4 vCPUs (Intel Xeon)."]}}